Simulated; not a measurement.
{"formula": "LaAlO3", "space_group": "R-3c", "property": "the elastic constants, and the bulk, shear and Young's moduli", "method": {"name": "small strains, starting from the crystal as relaxed in BEEF-vdW", "program": "VASP 6.6.1", "run_in": "BEEF-vdW", "as_run": ["VASP strained the relaxed crystal, in BEEF-vdW."], "in_general": "The cell is strained slightly along each independent direction, its atoms are relaxed, and the elastic constants are read from the stresses, in the ground state's own method and magnetic order. The moduli are Hill's means for a dense polycrystal at 0 K. They say how a perfect crystal gives at first, and nothing of when it yields or breaks. Our DFT code, VASP or ABINIT gives the forces and stresses, and our own scripts fit the constants to them. Outside our DFT code they also relax the atoms, and they correct VASP's stress for its cutoff."}, "notes": ["VASP strained the relaxed crystal, in BEEF-vdW."], "caution": "Some of these results are doubtful; see the notes after them.", "values": {"bulk_modulus_in_GPa": null, "shear_modulus_in_GPa": null, "Young's_modulus_in_GPa": null}, "structure": {"cell": {"a": 5.424, "c": 13.234}, "sites": [["La", "6a", 0, 0, 0.25], ["Al", "6b", 0, 0, 0], ["O", "18e", 0.4637, 0, 0.25]], "relaxed_in": "BEEF-vdW", "starting_structure": "a measured one from the Crystallography Open Database"}, "notes_on_the_results": {"notes": ["Stiffness: a strain of about 1% moves atoms by up to 0.15 Å, too far for the stresses to be taken as linear in it, so there are no reliable elastic constants. The crystal is very soft along that motion, or unstable. Atoms of the site O move furthest, one of them roughly along [21−1], under the strain ε₃ = +1%, ε₄ = +0.8%, ε₅ = −1.3% (x along a and y in the plane of a and b).", "A linear fit to the stresses all the same gives, in GPa, C₁₁ = 328, C₁₂ = 120, C₁₃ = 90.4, C₃₃ = 363, C₄₄ = 108, C₁₄ = 48.0 (atoms relaxed under strains of about 1%, x along a and y in the plane of a and b). Hill's mean of those gives a bulk modulus of 180 GPa and a shear modulus of 102 GPa. These numbers may be far off, and don't count as results."]}, "run_times": {"this_calculation": ["The learned potential PET-OMat, finite-difference Hessian to precondition DFT's relaxation, 4 runs (10 atoms): 13 to 21 s each on 4 vCPUs (AMD EPYC), summing to 69 s.", "VASP, BEEF-vdW relaxation in a fixed cell for the elastic constants, 4 runs (10 atoms, 196 k-points): from 5.2 min (4 steps) to 14 min (8 steps) on 16 vCPUs, summing to 38 min.", "Together these used 10 vCPU-hours."]}}